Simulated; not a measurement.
{"formula": "CrNi7", "space_group": "P-6m2", "property": "magnetic ground state among collinear orders", "method": {"name": "r²SCAN", "program": "dft", "known_error": "On metals of V to Ni other than oxides and halides in our tests, it told rightly whether a magnet has a net moment or is an antiferromagnet in 82 of 96, made strong magnets' net moments 14% too large on average, and gave moments to 13 of 22 that have no magnetic order. Its competing phases and elements may have used any of our builds. Put on one zero, their energies agreed within 0.13 meV per atom in nine of ten, but about one magnetic run in fifty ended in another state."}, "notes": ["The moments are spins alone, and a site's is that within a sphere whose radius is about 0.4 of its atom's shortest bond.", "A label such as Ni1 counts that element's sites, in the structure's order.", "Moments that are too large can reverse the polarisation's sign, as they do in iron.", "r²SCAN puts the magnetic metals Cr, Fe and Co too low in energy beside many of their compounds, so one that has been made can seem unstable, most of all where that element is among its competing phases.", "In our tests r²SCAN made most magnetic metals' net moments too large, a few by over half. A weak moment can be several times too large, and even a large one may not be real."], "caution": "Some of these results are doubtful; see the notes after them.", "values": {"magnetic_order": "ferromagnetic", "kind_of_order_is_decided_in_this_method": true, "net_moment_μB_per_formula_unit": 7.64, "magnetisation_T": 1.02, "site_moments_μB": {"Cr": 2.64, "Ni1": 0.92, "Ni2": 0.71, "Ni3": 0.73}, "spin_polarisation_at_fermi_level_percent": -49, "list_of_orders": [{"order": "parallel spins", "energy_meV_per_magnetic_atom": 0}, {"order": "spins opposed in half of the Cr–Ni1 pairs at 3.52 Å, none of the Ni1–Ni1 pairs at 4.06 Å and none of the Cr–Cr pairs at 4.97 Å", "energy_meV_per_magnetic_atom": 15.2}, {"order": "spins opposed in half of the Cr–Ni1 pairs at 3.52 Å, none of the Ni1–Ni1 pairs at 4.06 Å and 2/3 of the Cr–Cr pairs at 4.97 Å", "energy_meV_per_magnetic_atom": 22}]}, "structure": {"cell": {"a": 4.973, "c": 4.057}, "sites": [["Cr", "1a", 0, 0, 0], ["Ni", "1d", "1/3", "2/3", 0.5], ["Ni", "3j", 0.4987, 0.5013, 0], ["Ni", "3k", 0.8292, 0.1708, 0.5]], "relaxed_in": "r²SCAN", "starting_structure": "a calculated one from the Alexandria database"}, "ground_state": {"method": "r²SCAN", "program": "dft", "energy_above_hull_meV_per_atom": 58}, "notes_on_the_results": {"notes": ["By their coarse meshes of k-points, the list's energies can be several meV off.", "The polarisation is averaged over about 0.1 eV, and is negative since it favours the minority spin.", "Another structure of this formula, one from Alexandria in space group Fm-3m, lies 21 meV per atom below the crystal.", "This is the lowest state found from ten collinear starts. The list's distances and energies, per Cr or Ni atom, are from rougher runs with fewer k-points, on the structure relaxed from parallel spins. With the two compared states relaxed and with the full k-points, the best other state of short period (spins opposed in half of the Cr–Ni1 pairs at 3.52 Å, all of Ni1–Ni1 at 4.06 Å and none of Cr–Cr at 4.97 Å) lies 28 meV per Cr or Ni atom higher. An order that turns over less often, as with two layers up and two down, or unevenly, as with one spin in four, lies closer to parallel spins, at +14.1 meV per Cr or Ni atom with the full k-points, but isn't counted as the best other state. At least one more order whose period is longer than the shortest in its direction lies closer too, and isn't counted either. The list leaves out further states, from +30 up."]}}